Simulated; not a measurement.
{"formula": "C4H6N3NaO6", "space_group": "P2_1/c", "property": "electric field gradients and quadrupole couplings", "method": {"name": "r²SCAN+rVV10", "program": "dft", "known_error": "In our tests on 74 crystals, 83 quadrupole couplings of various elements lay typically 10% from the measured ones, and within 25% four times in five, though small ones can be far off."}, "notes": ["The gradients are for atoms at rest. Vzz is the tensor's principal value of largest size. A coupling is the size of eQVzz/h, for the isotope's tabulated quadrupole moment Q (Stone, IAEA, INDC(NDS)-0833, 2021). A site's number counts its element's sites in the structure's order.", "Our tests had no ²H, and no ¹⁴N in a molecule. Where water or a CH₃, NH₃ or NH₄ group turns, a measured coupling is an average, and can be far smaller.", "The remaining notes are on the crystal's structure and ground state.", "The gap in r²SCAN+rVV10 is typically 20 to 30% too narrow, by our tests."], "caution": "Some of these results are doubtful; see the notes after them.", "structure": {"cell": {"a": 6.653, "b": 10.549, "c": 12.77, "beta": 117.55}, "sites": [["Na", "4e", 0.2448, 0.0707, 0.4967], ["C", "4e", 0.2354, 0.1403, 0.9112], ["C", "4e", 0.2495, 0.1211, 0.0294], ["C", "4e", 0.2676, 0.0102, 0.0944], ["C", "4e", 0.2782, 0.6258, 0.5699], ["O", "4e", 0.158, 0.5444, 0.1275], ["O", "4e", 0.224, 0.2511, 0.8752], ["O", "4e", 0.2387, 0.0413, 0.8549], ["O", "4e", 0.2614, 0.6536, 0.4658], ["O", "4e", 0.2993, 0.706, 0.6431], ["O", "4e", 0.3455, 0.5945, 0.9061], ["N", "4e", 0.2436, 0.2201, 0.0936], ["N", "4e", 0.2571, 0.1689, 0.1903], ["N", "4e", 0.2711, 0.0447, 0.196], ["H", "4e", 0.1923, 0.5105, 0.2048], ["H", "4e", 0.2194, 0.6302, 0.1401], ["H", "4e", 0.249, 0.2195, 0.2597], ["H", "4e", 0.249, 0.5702, 0.4159], ["H", "4e", 0.2988, 0.5756, 0.8234], ["H", "4e", 0.3013, 0.6809, 0.9109]], "relaxed_in": "r²SCAN+rVV10", "starting_structure": "a measured one from the Crystallography Open Database"}, "values": {"sites": {"Na": {"Vzz_1e21_V_per_m2": -0.34, "asymmetry": 0.69, "Vzz_axis": "at 38° to its shortest bond (to O)", "isotope": "23Na", "quadrupole_coupling_size_MHz": 0.863, "highest_NQR_line_MHz": 0.464}, "C1": {"Vzz_1e21_V_per_m2": 3.4, "asymmetry": 0.24}, "C2": {"Vzz_1e21_V_per_m2": -1.41, "asymmetry": 0.67}, "C3": {"Vzz_1e21_V_per_m2": -1.22, "asymmetry": 0.71}, "C4": {"Vzz_1e21_V_per_m2": 3.27, "asymmetry": 0.7}, "O1": {"Vzz_1e21_V_per_m2": -13.7, "asymmetry": 0.87, "isotope": "17O", "quadrupole_coupling_size_MHz": 8.48, "highest_NQR_line_MHz": 2.29}, "O2": {"Vzz_1e21_V_per_m2": -12.3, "asymmetry": 0.57, "isotope": "17O", "quadrupole_coupling_size_MHz": 7.6, "highest_NQR_line_MHz": 2.16}, "O3": {"Vzz_1e21_V_per_m2": 10.3, "asymmetry": 0.95, "isotope": "17O", "quadrupole_coupling_size_MHz": 6.39, "highest_NQR_line_MHz": 1.7}, "O4": {"Vzz_1e21_V_per_m2": 11.7, "asymmetry": 0.06, "isotope": "17O", "quadrupole_coupling_size_MHz": 7.24, "highest_NQR_line_MHz": 2.17}, "O5": {"Vzz_1e21_V_per_m2": -14.5, "asymmetry": 0.18, "isotope": "17O", "quadrupole_coupling_size_MHz": 9.01, "highest_NQR_line_MHz": 2.68}, "O6": {"Vzz_1e21_V_per_m2": -14.0, "asymmetry": 0.85, "isotope": "17O", "quadrupole_coupling_size_MHz": 8.66, "highest_NQR_line_MHz": 2.35}, "N1": {"Vzz_1e21_V_per_m2": -9.32, "asymmetry": 0.35, "isotope": "14N", "quadrupole_coupling_size_MHz": 4.6, "highest_NQR_line_MHz": 3.86}, "N2": {"Vzz_1e21_V_per_m2": 6.1, "asymmetry": 0.29, "isotope": "14N", "quadrupole_coupling_size_MHz": 3.01, "highest_NQR_line_MHz": 2.48}, "N3": {"Vzz_1e21_V_per_m2": -9.17, "asymmetry": 0.34, "isotope": "14N", "quadrupole_coupling_size_MHz": 4.53, "highest_NQR_line_MHz": 3.78}, "H1": {"Vzz_1e21_V_per_m2": 3.8, "asymmetry": 0.12, "isotope": "2H", "quadrupole_coupling_size_MHz": 0.263, "highest_NQR_line_MHz": 0.205}, "H2": {"Vzz_1e21_V_per_m2": 3.65, "asymmetry": 0.12, "isotope": "2H", "quadrupole_coupling_size_MHz": 0.252, "highest_NQR_line_MHz": 0.197}, "H3": {"Vzz_1e21_V_per_m2": 1.94, "asymmetry": 0.23, "isotope": "2H", "quadrupole_coupling_size_MHz": 0.134, "highest_NQR_line_MHz": 0.108}, "H4": {"Vzz_1e21_V_per_m2": 1.1, "asymmetry": 0.42, "isotope": "2H", "quadrupole_coupling_size_MHz": 0.076, "highest_NQR_line_MHz": 0.065}, "H5": {"Vzz_1e21_V_per_m2": 3.8, "asymmetry": 0.1, "isotope": "2H", "quadrupole_coupling_size_MHz": 0.262, "highest_NQR_line_MHz": 0.204}, "H6": {"Vzz_1e21_V_per_m2": 4.0, "asymmetry": 0.11, "isotope": "2H", "quadrupole_coupling_size_MHz": 0.276, "highest_NQR_line_MHz": 0.215}}}, "ground_state": {"method": "r²SCAN+rVV10", "program": "dft", "energy_above_hull_meV_per_atom": 153, "magnetic_order": "none"}, "notes_on_the_results": {"notes": ["Where the asymmetry is near 1, Vzz's sign and axis say little.", "The remaining notes are on the crystal's structure and ground state.", "Its volume ends 5% smaller than in the measured structure from which it began. The calculation leaves out thermal and zero-point expansion."]}, "run_times": {"this_property": ["r²SCAN+rVV10 single point with electric field gradients (80 atoms, 54 k-points): 32 s on 16 vCPUs (AMD EPYC)."]}}